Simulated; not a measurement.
{"formula": "Co4Au2Si7", "space_group": "C2/m", "property": "orbital make-up of the electronic states", "method": {"name": "r²SCAN, with Löwdin's projections of the states", "program": "our DFT code", "known_error": "In our tests on 61 crystals, our DFT code and VASP agreed within 0.05 eV on a centre and 1 point on a share nine times in ten, but another choice of orbitals often changes a share by 10 to 60% of itself, and typically moves a centre by 0.1 eV, or by 0.3 for an early metal's d and 0.7 for a metal's p."}, "notes": ["Our DFT code projects the states on free atoms' orbitals, made orthogonal by Löwdin's method, and our own script averages over energy, so counts and shares are approximate.", "A shell's centre is the mean energy of the middle 80% of its filled states, over all its element's atoms, and its marks are the means around their 10% and 90% points. Its count includes its share of the bonds, so a formally empty shell has one too.", "Energies are from the Fermi level, and states are counted down to −12 eV, or −17 for Si 3p. A shell may have gaps between its marks, so its centre is a mean and needn't be a level. Weight in a distant band can pull a mark far out, and the centre too.", "Densities of states are of both spins, and are converged to about 5%, except beside narrow peaks and in dips. Those at the Fermi level are averaged over about 0.1 eV, so beside a steep edge they take in its tail.", "The rest of the states lies in shells that aren't named, such as most elements' outer s, or in no orbital, as between the atoms. Most metals' empty p shells aren't projected on, so their neighbours' counts and shares take in part of that weight.", "These states are calculated without spin–orbit coupling, which would split Au 5d.", "The remaining notes are on the crystal's structure and ground state.", "r²SCAN puts the magnetic metals Cr, Fe and Co too low in energy beside many of their compounds, so one that has been made can seem unstable, most of all where that element is among its competing phases."], "structure": {"cell": {"a": 12.68, "b": 3.702, "c": 7.91, "beta": 108.67}, "sites": [["Co", "4i", 0.1603, 0, 0.5856], ["Co", "4i", 0.5004, 0, 0.8382], ["Au", "4i", 0.3071, 0, 0.9021], ["Si", "2a", 0, 0, 0], ["Si", "4i", 0.0051, 0, 0.3395], ["Si", "4i", 0.3454, 0, 0.5904], ["Si", "4i", 0.3478, 0, 0.2463]], "relaxed_in": "r²SCAN", "starting_structure": "a guess, made by putting other elements into another crystal's structure, and relaxing or resizing it with learned potentials"}, "values": {"filled_shells": {"Co 3d": {"electrons_per_atom": 8.1, "centre_eV": -2.26, "lower_mark_eV": -4.8, "upper_mark_eV": -0.9}, "Au 5d": {"electrons_per_atom": 9.6, "centre_eV": -5.18, "lower_mark_eV": -6.8, "upper_mark_eV": -2.9}, "Si 3p": {"electrons_per_atom": 2.8, "centre_eV": -4.53, "lower_mark_eV": -9.1, "upper_mark_eV": -1.1}}, "states_at_the_fermi_level_per_eV_per_atom": 0.45, "mean_states_per_eV_per_atom_in_ranges_from_the_fermi_level": {"−1.5 to 0 eV": 0.63, "−0.3 to 0 eV": 0.4, "0 to 0.3 eV": 0.42, "0 to 1.5 eV": 0.26}, "shares_at_the_fermi_level_percent": {"Co 3d": 49, "Si 3p": 34, "Au 5d": 4, "the rest": 12}, "states_at_the_fermi_level_per_eV_per_atom_of_its_element": {"Co 3d": 0.72, "Au 5d": 0.13, "Si 3p": 0.28}}, "ground_state": {"method": "r²SCAN", "program": "our DFT code", "energy_above_hull_meV_per_atom": 72, "magnetic_order": "none"}, "notes_on_the_results": {"notes": ["Within 1.5 eV of the Fermi level the density of states, per eV and atom and averaged over about 0.1 eV, is highest (1.66) at the lower end of that range. Within 1.5 eV of the Fermi level it is lowest (0.16) at +1.15 eV."]}, "run_times": {"this_property": ["Our DFT code, r²SCAN single point with density of states (13 atoms, 500 k-points, 3,249-point k-mesh for the density of states): 67 s on 16 vCPUs (AMD EPYC)."]}}